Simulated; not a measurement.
{"formula": "LaZrSn", "space_group": "P4/nmm", "property": "Mössbauer parameters", "of": {"nucleus": "119Sn"}, "method": {"name": "r²SCAN", "program": "dft", "known_error": "In our tests its isomer shifts missed 27 measured ones by 0.12 mm/s on average, and its splittings were typically a quarter off, and too large for tin(II)."}, "notes": ["The parameters are for atoms at rest. Velocities are for the γ ray of 23.87 keV. The splitting has the sign of eQVzz, for the excited level's tabulated quadrupole moment Q of −132 mb (Stone, IAEA, INDC(NDS)-0833, 2021).", "The hyperfine field rests on the calculated magnetic order, leaves out its orbital and dipolar parts, and isn't given as a value. At Sb in Pd₂MnSb it was 15% too large (Phys. Rev. C 13, OSTI 7362589).", "The isomer shift is against CaSnO₃ or SnO₂, from the density at the nucleus by a straight line that is fitted to the measured shifts of 27 sites. How well it ranks similar crystals hasn't been tested.", "Spin–orbit coupling is left out, which can move the gradients at and beside Sn. In our tests it moved some heavy elements' by next to nothing, and Bi's in Bi₂Se₃ by over half.", "The gradients are those of the magnetic state, whose order, uneven filling of the orbitals or slight distortion can give a site a gradient or an asymmetry that the structure's symmetry forbids.", "The remaining notes are on the crystal's structure and ground state.", "r²SCAN can give a metal moments that are too large, or that the real one lacks, and can choose the wrong order."], "values": {"sites": {"Sn": {"isomer_shift_mm_per_s": 1.77, "quadrupole_splitting_mm_per_s": -0.01, "Vzz_1e21_V_per_m2": 0.127, "asymmetry": 0, "Vzz_axis": "along c", "contact_hyperfine_field_T": null}}}, "structure": {"origin_choice": 2, "cell": {"a": 4.492, "c": 8.738}, "sites": [["La", "2c", 0.25, 0.25, 0.3508], ["Zr", "2a", 0.75, 0.25, 0], ["Sn", "2c", 0.25, 0.25, 0.7581]], "relaxed_in": "r²SCAN", "starting_structure": "a calculated one from the Alexandria database"}, "ground_state": {"method": "r²SCAN", "program": "dft", "energy_above_hull_meV_per_atom": 19, "magnetic_order": "ferromagnetic"}, "notes_on_the_results": {"notes": ["At Sn the calculation gives a contact hyperfine field of −0.9 T, counted as positive along the crystal's net spin moment.", "By Löwdin's projections, Sn's valence shell holds 1.36 s and 3.26 p electrons, of which the p orbital along the axis of Vzz holds 1.13 electrons, and the two across it 1.07 each on average. These counts move charge from anions to cations, so they compare only between sites with like neighbours, and to about 0.03 electron. In our tests an imbalance of under 0.2 electron followed the gradient poorly. In a few test crystals an s electron was worth about +3.6 mm/s of shift, and a p electron −0.4."]}, "run_times": {"this_property": ["r²SCAN single point with electric field gradients, 2 runs (6 atoms, spin-polarised): 32 s (980 k-points) and 90 s (2,250 k-points) on 16 vCPUs (Intel Xeon).", "r²SCAN single point (6 atoms, 512 k-points, spin-polarised): 2.1 min on 4 vCPUs (Intel Xeon).", "Together these used 41 vCPU-minutes."]}}